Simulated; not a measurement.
{"formula": "NaMgF3", "space_group": "Pnma", "property": "the elastic constants, and the bulk, shear and Young's moduli", "method": {"name": "small strains, starting from the crystal as relaxed in LAK", "program": "VASP 6.6.1", "run_in": "LAK", "as_run": ["VASP strained the relaxed crystal, in LAK."], "in_general": "The cell is strained slightly along each independent direction, its atoms are relaxed, and the elastic constants are read from the stresses, in the ground state's own method and magnetic order. The moduli are Hill's means for a dense polycrystal at 0 K. They say how a perfect crystal gives at first, and nothing of when it yields or breaks. Our DFT code, VASP or ABINIT gives the forces and stresses, and our own scripts fit the constants to them. Outside our DFT code they also relax the atoms, and they correct VASP's stress for its cutoff."}, "notes": ["VASP strained the relaxed crystal, in LAK."], "caution": "Some of these results are doubtful; see the notes after them.", "structure": {"cell": {"a": 5.456, "b": 7.567, "c": 5.287}, "sites": [["Na", "4c", 0.0542, 0.25, 0.4851], ["Mg", "4a", 0, 0, 0], ["F", "4c", 0.4668, 0.25, 0.5996], ["F", "8d", 0.2041, 0.5522, 0.701]], "relaxed_in": "LAK", "starting_structure": "a measured one from the Crystallography Open Database"}, "values": {"bulk_modulus_in_GPa": null, "shear_modulus_in_GPa": null, "Young's_modulus_in_GPa": null}, "notes_on_the_results": {"notes": ["Stiffness: no reliable result. Two cells with opposite strains lie on average 0.24 meV per atom lower than they would if their stress were linear in the strain, so the stresses give no reliable elastic constants. That happens where the atoms are about to shift off their places, and any strain of that kind tips them.", "A linear fit to the stresses all the same gives, in GPa, C₁₁ = 169, C₁₂ = 49.7, C₁₃ = 60.9, C₂₂ = 160, C₂₃ = 43.5, C₃₃ = 132, C₄₄ = 44.0, C₅₅ = 53.6, C₆₆ = 50.6 (atoms relaxed under strains of about 1%, x along a and y in the plane of a and b). Hill's mean of those gives a bulk modulus of 84.9 GPa and a shear modulus of 49.7 GPa. These numbers may be far off, and don't count as results."]}, "run_times": {"this_calculation": ["The learned potential PET-OMat, finite-difference Hessian to precondition DFT's relaxation, 7 runs (20 atoms): 9 to 11 s each on 4 vCPUs (AMD EPYC), summing to 72 s.", "VASP, LAK relaxation in a fixed cell for the elastic constants, 7 runs (20 atoms, 96 k-points): from 5.0 min (4 steps) to 16 min (7 steps) on 16 vCPUs, summing to 60 min.", "Together these used 16 vCPU-hours."]}}